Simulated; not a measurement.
{"formula": "Ba3Y(BO3)3", "space_group": "R-3", "property": "lattice thermal conductivity", "of": {"temperature_K": 600}, "method": {"name": "the phonons' Boltzmann equation with three-phonon, four-phonon and isotope scattering, and wave-like tunnelling between branches, on forces from r²SCAN", "program": "The DFT code, phono3py 4.13 and FourPhonon 1.3, with our own scripts for the force constants", "known_error": "In our test of r²SCAN near 300 K on 7 crystals with such strongly damped phonons, it was typically a factor of 1.4 from the measured value, and mostly too low."}, "notes": ["The crystal is taken as perfectly ordered, and any mixing of its elements on one kind of site, as in a solid solution, would usually lower the conductivity, and greatly if their masses differ widely.", "The conductivity is a mean over directions, for the perfect lattice as it is at 0 K, whether or not that survives to this temperature.", "The force constants were fitted to the forces in 48 randomly displaced supercells, with Born charges found by perturbation theory with r²SCAN.", "The strongest bonds set the cubic forces' share, which says little of a loosely held atom.", "The carriers' medians are weighted by the heat that each mode carries, and that of the free path needn't be the product of the other two. These medians follow whichever modes still carry the heat, so more scattering can raise them.", "Branches are counted from the lowest at each wavevector.", "The phonons' mesh has 135 wavevectors, and a listed mode's share of the heat is that of all its equivalent wavevectors together. The modes nearest Γ also stand for the longer waves that the mesh misses, so their shares, and those of the lowest frequencies, depend on the mesh.", "Tunnelling between branches is in the conductivity, and is left out of the shares of the heat and of the medians.", "The grains' walls are taken to scatter every phonon. The values by axis within one grain have the bulk crystal's tunnelling.", "Wavevectors q are in the reciprocal axes of the conventional cell.", "The remaining notes are on the crystal's structure and ground state.", "The gap in r²SCAN is typically 20 to 30% too narrow, by our tests."], "caution": "Some of these results are doubtful; see the notes after them.", "structure": {"cell": {"a": 12.906, "c": 9.58}, "sites": [["Ba", "18f", 0.04, 0.4687, 0.3088], ["Y", "3a", 0, 0, 0], ["Y", "3b", 0, 0, 0.5], ["B", "18f", 0.0573, 0.1936, 0.2357], ["O", "18f", 0.0081, 0.2595, 0.1882], ["O", "18f", 0.0396, 0.8825, 0.1455], ["O", "18f", 0.0524, 0.1662, 0.3766]], "relaxed_in": "r²SCAN", "starting_structure": "a calculated one from the Materials Cloud three-dimensional crystals database, as copied in the data set Massive Atomic Diversity"}, "values": {"conductivity_W_per_m_K": 1.0, "conductivity_by_axis_W_per_m_K": {"a": 0.97, "b": 0.97, "c": 1.2}, "isotopically_pure_conductivity_W_per_m_K": 1.1, "conductivity_in_100_nm_grains_W_per_m_K": 0.97, "conductivity_by_axis_within_one_100_nm_grain_W_per_m_K": {"a": 0.89, "b": 0.89, "c": 1.1}, "frequency_below_which_heat_is_carried_in_100_nm_grains_cm-1": {"50%": 46, "90%": 172}, "percent_of_heat_by_the_lowest_three_branches_in_100_nm_grains": 78, "lattice_thermal_diffusivity_mm2_per_s": 0.42, "isochoric_heat_capacity_MJ_per_m3_K": 2.51, "heat_carriers": {"median_free_path_nm": 9.1, "median_speed_km_per_s": 2.5, "median_lifetime_ps": 3.7, "percent_of_heat_capacity_that_carries_half_the_heat": 0.42}, "frequency_below_which_heat_is_carried_cm-1": {"50%": 46, "90%": 131}, "percent_of_heat_by_frequency_cm-1": {"0 to 50": 66, "50 to 100": 21, "100 to 150": 5, "150 to 200": 1, "200 to 250": 3, "250 to 300": 1, "over 300": 4}, "percent_of_heat_by_branch": {"1": 30, "2": 30, "3": 21, "4": 1, "5": 0, "6": 0, "7 to 96": 17}, "modes_that_carry_the_most_heat": [{"branch": 3, "at": "q = (1/3, 0, 0)", "equivalent_wavevectors": 6, "frequency_cm-1": 46, "speed_km_per_s": 4.2, "lifetime_ps": 3.7, "percent_of_heat": 8.4}, {"branch": 2, "at": "q = (1/3, 0, 0)", "equivalent_wavevectors": 6, "frequency_cm-1": 30, "speed_km_per_s": 2.9, "lifetime_ps": 6.0, "percent_of_heat": 6.8}, {"branch": 1, "at": "q = (1/3, 0, 0)", "equivalent_wavevectors": 6, "frequency_cm-1": 24, "speed_km_per_s": 2.4, "lifetime_ps": 8.1, "percent_of_heat": 6.2}, {"branch": 2, "at": "q = (0, 1/3, 1/5)", "equivalent_wavevectors": 6, "frequency_cm-1": 32, "speed_km_per_s": 2.5, "lifetime_ps": 8.4, "percent_of_heat": 5.5}, {"branch": 1, "at": "q = (0, 1/3, 1/5)", "equivalent_wavevectors": 6, "frequency_cm-1": 31, "speed_km_per_s": 2.5, "lifetime_ps": 7.7, "percent_of_heat": 5.1}, {"branch": 3, "at": "q = (0, 0, 1/5)", "equivalent_wavevectors": 2, "frequency_cm-1": 37, "speed_km_per_s": 5.0, "lifetime_ps": 6.6, "percent_of_heat": 5.0}, {"branch": 1, "at": "q = (1/3, 0, 1/5)", "equivalent_wavevectors": 6, "frequency_cm-1": 32, "speed_km_per_s": 2.7, "lifetime_ps": 5.0, "percent_of_heat": 3.8}, {"branch": 2, "at": "q = (1/3, 0, 1/5)", "equivalent_wavevectors": 6, "frequency_cm-1": 33, "speed_km_per_s": 2.6, "lifetime_ps": 5.3, "percent_of_heat": 3.8}], "heat_capacity_weighted_anharmonic_linewidth_percent_of_frequency": 7.0, "cubic_forces_at_classical_thermal_displacements_percent_of_harmonic": 19, "four_phonon_percent_of_heat_carrying_phonons_scattering": 15, "tunnelling_percent_of_conductivity": 42}, "ground_state": {"method": "r²SCAN", "program": "dft", "energy_above_hull_meV_per_atom": 6, "magnetic_order": "none"}, "notes_on_the_results": {"notes": ["The conductivity would be 11% higher without four-phonon scattering, and unchanged in the relaxation-time approximation.", "Our own correction for the longest sound waves, which phono3py's mesh samples poorly, gives 13% of the conductivity.", "Tunnelling isn't calculated again for the mean values without four-phonon scattering, with one isotope of each element and in grains, but is held at 0.44 W/(m K).", "By the fitted force constants, the lowest optical mode at Γ is 73 cm⁻¹, moving the atoms mostly perpendicular to c, with 97% of its kinetic energy on Ba; and the lowest mode of the waves that double the cell, at q = (1/2, 0, 1/2), is 48 cm⁻¹, with 75% of its kinetic energy on Ba and 14% on O.", "At 600 K its phonons are strongly damped. Heat then also shifts their frequencies, which is left out, and can change the value by a third or more.", "A separate calculation of its harmonic spectrum, by frozen waves, found no imaginary mode at its own wavevectors.", "The remaining notes are on the crystal's structure and ground state.", "The crystal lies 6 meV per atom above another structure of this formula, one from the Materials Project in space group P6_3cm."]}, "run_times": {"this_property": ["Drawing of randomly displaced supercells: 4 s on 4 vCPUs (AMD EPYC).", "r²SCAN single point, 52 runs: from 8 s (96 atoms, 2 k-points) to 62 s (160 atoms, 2×2×2 k-mesh) on 16 vCPUs, summing to 18 min.", "r²SCAN DFPT permittivity and Born charges with their ground state (32 atoms, 3×3×3 k-mesh, further k-points of its own for the field's response): 22 s on 16 vCPUs (AMD EPYC).", "phono3py and FourPhonon, phonon Boltzmann transport with three-phonon scattering and randomly sampled four-phonon processes, after a fit of force constants to given forces (32 atoms, 135 three-phonon q-points): 6.0 min on 16 vCPUs (AMD EPYC).", "Together these used 6.4 vCPU-hours."]}}